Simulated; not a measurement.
{"formula": "SrHgRuO5", "space_group": "P6_3/m", "property": "electric field gradients and quadrupole couplings", "method": {"name": "r²SCAN", "program": "dft", "known_error": "These runs use the DFT code's usual PAW data, as the ground state did."}, "notes": ["The gradients are for atoms at rest. Vzz is the tensor's principal value of largest size. A coupling is the size of eQVzz/h, for the isotope's tabulated quadrupole moment Q (Stone, IAEA, INDC(NDS)-0833, 2021). A site's number counts its element's sites in the structure's order.", "Spin–orbit coupling is left out, which can move the gradients at and beside Hg. In our tests it moved some heavy elements' by next to nothing, and Bi's in Bi₂Se₃ by over half.", "We haven't compared a gradient at Hg with measurement, so the known error doesn't cover it.", "The gradient at Ru depends on how its open d shell is filled, which spin–orbit coupling, left out here, can change. In our tests on four salts of Fe with nearly degenerate d orbitals, the splittings were mostly 1.6 to 3 times too large.", "The remaining notes are on the crystal's structure and ground state.", "The magnetic orders were compared without spin–orbit coupling, which is strong on Ru, and can change which is lowest.", "r²SCAN can choose the wrong magnetic order, or give one to a crystal that really has none."], "caution": "Some of these results are doubtful; see the notes after them.", "values": {"sites": {"Sr1": {"Vzz_1e21_V_per_m2": -8.78, "asymmetry": 0.01, "isotope": "87Sr", "quadrupole_coupling_size_MHz": 64.8, "highest_NQR_line_MHz": 10.8}, "Sr2": {"Vzz_1e21_V_per_m2": -4.13, "asymmetry": 0.03, "isotope": "87Sr", "quadrupole_coupling_size_MHz": 30.5, "highest_NQR_line_MHz": 5.08}, "Hg": {"Vzz_1e21_V_per_m2": -58.4, "asymmetry": 0.23, "Vzz_axis": "at right angles to c (towards a neighbouring O)", "isotope": "201Hg", "quadrupole_coupling_size_MHz": 546, "highest_NQR_line_MHz": 276}, "Ru": {"Vzz_1e21_V_per_m2": -13.8, "asymmetry": 0.3, "isotope": "101Ru", "quadrupole_coupling_size_MHz": 153, "highest_NQR_line_MHz": 45.3}, "O1": {"Vzz_1e21_V_per_m2": 9.7, "asymmetry": 0.95, "isotope": "17O", "quadrupole_coupling_size_MHz": 6.0, "highest_NQR_line_MHz": 1.6}, "O2": {"Vzz_1e21_V_per_m2": 9.59, "asymmetry": 0.98, "isotope": "17O", "quadrupole_coupling_size_MHz": 5.94, "highest_NQR_line_MHz": 1.58}, "O3": {"Vzz_1e21_V_per_m2": 7.31, "asymmetry": 0.34, "isotope": "17O", "quadrupole_coupling_size_MHz": 4.52, "highest_NQR_line_MHz": 1.33}, "O4": {"Vzz_1e21_V_per_m2": 8.13, "asymmetry": 0.73, "isotope": "17O", "quadrupole_coupling_size_MHz": 5.03, "highest_NQR_line_MHz": 1.39}}}, "structure": {"cell": {"a": 10.044, "c": 8.001}, "sites": [["Sr", "2b", 0, 0, 0], ["Sr", "4f", "1/3", "2/3", 0.0159], ["Hg", "6h", 0.3237, 0.0121, 0.25], ["Ru", "6h", 0.0188, 0.666, 0.25], ["O", "6h", 0.1268, 0.5442, 0.25], ["O", "6h", 0.2009, 0.1241, 0.25], ["O", "6h", 0.506, 0.3439, 0.25], ["O", "12i", 0.1151, 0.751, 0.0619]], "relaxed_in": "r²SCAN", "starting_structure": "a calculated one from the Materials Cloud three-dimensional crystals database, as copied in the data set Massive Atomic Diversity"}, "ground_state": {"method": "r²SCAN", "program": "dft", "energy_above_hull_meV_per_atom": 0, "magnetic_order": "antiferromagnetic"}, "notes_on_the_results": {"notes": ["The gradients are those of the magnetic state, whose order, uneven filling of the orbitals or slight distortion can give a site a gradient or an asymmetry that the structure's symmetry forbids. Where it makes a site's atoms differ, the largest is given. Vzz runs from −9.53 to +9.59 at O2. An NQR line leaves out the hyperfine field of that order, which would split it.", "Where the asymmetry is near 1, Vzz's sign and axis say little.", "The remaining notes are on the crystal's structure and ground state.", "Without a U, the gap in r²SCAN of a compound with moments on an open d shell can be several times too narrow."]}, "run_times": {"this_property": ["r²SCAN single point with electric field gradients (96 atoms, 40 k-points, spin-polarised): 4.2 min on 16 vCPUs (Intel Xeon)."]}}